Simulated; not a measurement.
{"formula": "CaGa4O7", "space_group": "C2/c", "property": "electronic permittivity and Born charges", "method": {"name": "HSE06 perturbation theory, with the ions held, on the structure from r²SCAN", "program": "dft", "known_error": "In our tests of HSE06 on 19 crystals without moments, the electronic permittivity was typically 2% from the measured one, and at worst 35% too low."}, "notes": ["The indices and the reflectance, at normal incidence, hold well below the gap and above the vibrations, and the polarisability is by Clausius and Mossotti's relation. A single permittivity is a mean over directions, and the single index and the reflectance follow from the mean electronic permittivity. The principal indices are listed lowest first, and the birefringence is their spread.", "Tensors have x along a and y in the plane of a and b, and a Born tensor is that of the atom at its site's listed position, with a row for each direction of the field. An element's sites are numbered in the structure's order.", "The structure's stability wasn't tested in HSE06.", "The remaining notes are on the crystal's structure and ground state.", "The gap in r²SCAN is typically 20 to 30% too narrow, by our tests."], "structure": {"cell": {"a": 13.112, "b": 9.119, "c": 5.617, "beta": 104.76}, "sites": [["Ca", "4e", 0, 0.2067, 0.25], ["Ga", "8f", 0.121, 0.4365, 0.7447], ["Ga", "8f", 0.16, 0.0853, 0.8135], ["O", "4e", 0, 0.4641, 0.25], ["O", "8f", 0.1136, 0.2499, 0.6355], ["O", "8f", 0.1141, 0.0659, 0.0936], ["O", "8f", 0.1929, 0.4384, 0.08]], "relaxed_in": "r²SCAN", "starting_structure": "a measured one from the Crystallography Open Database"}, "values": {"electronic_permittivity": 3.0, "refractive_index": 1.73, "principal_refractive_indices": [1.711, 1.728, 1.753], "birefringence": 0.041, "reflectance_below_the_gap": 0.072, "electronic_polarisability_Å3_per_formula_unit": 15.5, "electronic_permittivity_tensor": [[2.93, 0, 0.02], [0, 2.99, 0], [0.02, 0, 3.07]], "born_charges_e": [{"site": "Ca", "mean": 2.4, "tensor": [[2.24, 0, 0.06], [0, 2.44, 0], [0.1, 0, 2.52]]}, {"site": "Ga1", "mean": 2.8, "tensor": [[2.76, -0.08, -0.01], [0.05, 2.72, 0.13], [-0.02, -0.18, 2.91]]}, {"site": "Ga2", "mean": 2.75, "tensor": [[2.67, -0.26, 0.08], [-0.13, 2.71, -0.32], [0.07, 0.1, 2.87]]}, {"site": "O1", "mean": -1.97, "tensor": [[-2.38, 0, -0.09], [0, -1.82, 0], [-0.11, 0, -1.71]]}, {"site": "O2", "mean": -1.88, "tensor": [[-1.29, 0.2, -0.23], [0.15, -2.56, 0.11], [-0.23, 0.06, -1.81]]}, {"site": "O3", "mean": -1.92, "tensor": [[-1.78, 0.17, 0.36], [0.17, -1.76, 0.33], [0.34, 0.36, -2.22]]}, {"site": "O4", "mean": -1.96, "tensor": [[-2.29, 0.41, -0.18], [0.33, -1.43, -0.25], [-0.16, -0.25, -2.16]]}]}, "ground_state": {"method": "r²SCAN", "program": "dft", "energy_above_hull_meV_per_atom": 0, "magnetic_order": "none"}, "notes_on_the_results": {"notes": ["The field's k-mesh was a little too coarse. So the response is corrected by two thirds of the change that r²SCAN shows from that mesh to a converged one, since HSE06's electronic permittivity changed by about that share in our tests. Uncorrected, its mean is 2.97."]}, "run_times": {"this_property": ["HSE06 single point (24 atoms, 9 k-points): 59 s on 16 vCPUs (AMD EPYC).", "HSE06 DFPT permittivity and Born charges with their ground state (24 atoms, 9 k-points): 13 min on 16 vCPUs (AMD EPYC).", "r²SCAN DFPT permittivity and Born charges with their ground state, 2 runs (24 atoms): 82 s (9 k-points) and 7.0 min (32 k-points, 192-point k-mesh for the field's response in a reduced basis) on 16 vCPUs (AMD EPYC).", "Together these used 5.9 vCPU-hours."]}}